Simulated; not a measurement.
{"formula": "CdTe", "space_group": "F-43m", "property": "a dopant's or impurity's charge states, levels and formation energy", "of": {"defect": "Co on Cd's site"}, "series": ["Guests on Cd's site in CdTe (F-43m)", "Co on Cd's site in different crystals"], "results": {"r²SCAN+rVV10": {"method": {"name": "r²SCAN+rVV10 supercell at one k-point, searched from several starting structures in PBEsol, corrected for its size, and set against HSE06's band edges, with the energies of the states that are stable or nearly so from a larger supercell of 128 atoms", "program": "VASP 6.6.1 for the supercells and the alignment of the band edges, and our DFT code for the host's permittivities, gap in HSE06 and competing phases, with our own scripts for the search, the relaxations and the size correction", "known_error": "As it's run here, against 45 measured levels of 3d metals on a site (19 in Si or Ge), this method was 0.21 eV off on average, or 17% of the gap (101% at worst), and mostly too high, where guessing mid-gap is 24% off. Any that it didn't find in the gap (8) count as at its edge. That missed our pass mark, since it often mistook the change from one guest to another. As it's run here, 30 levels of 3d metals were 0.19 eV from measured ones on average, or 22% of their mean depth, and mostly too high. Any that it didn't find in the gap (1) count as at its edge. The tests of the method as it's run here weren't blind: the calculation, and our rules for which values count, were refined after results on those cases had been seen, though nothing was fitted to them. With earlier builds and no larger supercell, a blind test passed our mark on 28 levels of Ti to Cu, nearly all in tetrahedral semiconductors, whose depths were 0.18 eV from measured ones on average (21% of the mean depth), though both in gaps of over 3.5 eV were 0.8 eV too high. Formation energies were checked only for 8 interstitial 3d metals in Si, and were 0.43 eV (16%) from measured ones on average, and mostly too low.", "formation_energies": "They are VASP's, all raised by 0.01 eV, which is our DFT code's difference from it on single points at a charge of 0, each with its own elements. That is because VASP's PAW files here are lighter."}, "values": {"host_band_gap_in_HSE06_eV": 1.57, "stable_charges": [0, -1], "transition_levels": [{"charges": "0/-1", "above_valence_band_eV": 1.46, "below_conduction_band_eV": 0.11}], "formation_energy_with_fermi_level_at_valence_band_top_eV": {"0": 0.51, "-1": 1.97}, "formation_energy_with_fermi_level_in_mid_gap_eV": 0.51, "growth_for_these_energies": {"favours_the_defect": "most", "chemical_potentials_from_elements_at_0_K_eV": {"Co": 0.0, "Cd": -0.72}, "in_equilibrium_with": ["elemental Co", "solid CoTe₂ from the Materials Project"]}, "unpaired_electrons": {"0": 3, "-1": 2}}, "bader_charges": {"method": "Bader's partition of r²SCAN+rVV10's density in our DFT code, on VASP's structures and spins, in units of e. They are usually much smaller than formal charges.", "by_the_cell's_charge": {"0": {"guest": 0.63, "atom_that_it_replaces": 0.61, "nearest_neighbours": [{"element": "Te", "count": 4, "mean_charge": -0.61, "in_the_perfect_crystal": -0.61}]}, "−1": {"guest": 0.39, "atom_that_it_replaces": 0.61, "nearest_neighbours": [{"element": "Te", "count": 4, "mean_charge": -0.6, "in_the_perfect_crystal": -0.61}]}}}, "second_code": {"method": "Our DFT code repeated the stable states in r²SCAN+rVV10 as single points on VASP's structures and spins, with its own PAW files and its own energies of the elements. It then searched each for a lower electronic state, with the spin free and the atoms held. The structures, the band edges, any change in a larger supercell and any hydrogen-like estimate are taken from the first calculation, so those aren't checked.", "levels_above_valence_band": {"(0/−1)": {"VASP_eV": 1.46, "dft_eV": 1.48, "difference_as_percent_of_the_gap": 0.8}}, "formation_energy_from_the_elements_in_mid_gap": {"VASP_eV": 1.22, "dft_eV": 1.23, "difference_as_percent": 0.7}, "search_by_charge": {"0": "It found no state more than 0.05 eV lower.", "−1": "It found no state more than 0.05 eV lower."}}}, "HSE06": {"method": {"name": "HSE06 supercell at one k-point, with the atoms relaxed from where r²SCAN+rVV10 left them after a search in PBEsol, and corrected for its size, with r²SCAN+rVV10's changes of energy in a larger supercell of 128 atoms", "program": "Our DFT code, after the semilocal runs in VASP 6.6.1, with our own scripts for the search, the relaxations and the size correction", "known_error": "As it's run here, against 45 measured levels of 3d metals on a site (19 in Si or Ge), this method was 0.18 eV off on average, or 16% of the gap (101% at worst), where guessing mid-gap is 24% off. Any that it didn't find in the gap (7) count as at its edge. That missed our pass mark, since it often mistook the change from one guest to another. As it's run here, 30 levels of 3d metals were 0.18 eV from measured ones on average, or 21% of their mean depth. Any that it didn't find in the gap (5) count as at its edge. The tests of the method as it's run here weren't blind: the calculation, and our rules for which values count, were refined after results on those cases had been seen, though nothing was fitted to them."}, "values": {"host_band_gap_eV": 1.58, "stable_charges": [0], "transition_levels": []}}, "DD-RSH-CAM": {"method": {"name": "DD-RSH-CAM supercell at one k-point, with the atoms relaxed from where r²SCAN+rVV10 left them after a search in PBEsol, and corrected for its size, with r²SCAN+rVV10's changes of energy in a larger supercell of 128 atoms", "program": "Our DFT code, after the semilocal runs in VASP 6.6.1, with our own scripts for the search, the relaxations and the size correction", "known_error": "As it's run here, against 42 measured levels of 3d metals on a site (19 in Si or Ge), this method was 0.23 eV off on average, or 19% of the gap (89% at worst), where guessing mid-gap is 24% off. Any that it didn't find in the gap (7) count as at its edge. That missed our pass mark, since it often mistook the change from one guest to another. It gave no value for 3 more. As it's run here, 27 levels of 3d metals were 0.44 eV from measured ones on average, or 51% of their mean depth. We count that as a miss. Any that it didn't find in the gap (7) count as at its edge. It gave no value for 3 more, which may be the harder ones. The tests of the method as it's run here weren't blind: the calculation, and our rules for which values count, were refined after results on those cases had been seen, though nothing was fitted to them."}, "values": {"host_band_gap_eV": 1.96, "stable_charges": [0], "transition_levels": []}}}, "agreement": "The functionals r²SCAN+rVV10, HSE06 and DD-RSH-CAM disagree on whether this defect can turn negative (an acceptor level): in r²SCAN+rVV10 it is stable at a charge of 0 and −1; in HSE06 and DD-RSH-CAM at 0. A level counts here however deep it is, and needn't dope the crystal. No level has a value in two of them. These results aren't independent: the hybrids start from r²SCAN+rVV10's structures and spins, or from each other's, and try no other charge, and r²SCAN+rVV10 takes HSE06's band edges.", "formation_energy_from_the_elements_in_mid_gap": {"about": "The guest comes from its element at 0 K, and any atom that it replaces returns to its own, so no compound limits their chemical potentials. The Fermi level is in the middle of HSE06's gap, and each method has its own lowest charge there. The elements have r²SCAN's structures and magnetic orders in each method, but for weak moments and moves worth under 0.05 eV, and any change that r²SCAN found in a larger supercell is added in each. Unless it's noted otherwise, the r²SCAN and rev-vdW-DF2 values are VASP's, shifted by our DFT code's difference from it on single points in r²SCAN. The HSE06 value comes from the same code and supercells as its levels, with no dispersion forces. The rev-vdW-DF2 value comes from single points in VASP on r²SCAN's structures and spins, at each charge within 0.5 eV of the lowest in r²SCAN. HSE06's and rev-vdW-DF2's formation energies haven't been checked against measurements. HSE06's value rests on elemental Co, and a hybrid is poorly suited to a magnetic metal.", "r²SCAN+rVV10": {"program": "VASP, shifted towards our DFT code", "charge": 0, "energy_eV": 1.23}, "HSE06": {"program": "our DFT code", "charge": 0, "energy_eV": 0.22, "by_charge_with_fermi_level_at_valence_band_top_eV": {"0": 0.22}}, "rev-vdW-DF2": {"program": "VASP, shifted towards our DFT code", "charge": 0, "energy_eV": 1.55}, "agreement": {"on_the_sign": "they agree", "spread_eV": 1.33, "spread_as_percent_of_the_mean_size": 133}}, "explaining_quantities": {"about": "These are for the first supercell, and the charges that came out stable, except those whose energy is only an estimate. Each functional relaxes from the last one's structure, and stops once it's predicted to gain under 8 meV more (16 in r²SCAN, after its first step), so distances may be a few hundredths of an Å off its own minimum, or still the last one's. One k-point can split bonds that should be equal, by as much as 6% for a soft centre in a narrow gap, and so a splitting of that size doesn't show a real distortion. A guest's move off its site may be false too. Orbitals are Kohn–Sham ones at the supercell's one k-point, which misses the band edges, and count from that functional's own valence-band top with no correction for the cell's charge, so they aren't transition levels. The nearest atoms needn't all be bonded.", "host_band_edges_on_r²SCAN+rVV10's_structure_with_the_mean_potentials_aligned": {"r²SCAN+rVV10": {"valence_band_top_eV": 0.0, "conduction_band_bottom_eV": 1.17}, "HSE06": {"valence_band_top_eV": -0.25, "conduction_band_bottom_eV": 1.32}}, "host_static_permittivity_in_r²SCAN_principal_values": [10.4, 10.4, 10.4], "r²SCAN+rVV10": {"moments_and_shares": "within VASP's atomic spheres", "nearest_atoms_of_the_replaced_atom_Å": {"Te": [2.81, 2.82, 2.83, 2.83]}, "by_charge": {"0": {"nearest_atoms_Å": {"Te": [2.62, 2.62, 2.62, 2.62]}, "guest_off_its_site_Å": 0.06, "largest_move_of_a_host_atom_Å": 0.23, "the_cell's_moment_μB": 3, "moment_on_the_guest_μB": 2.38, "highest_filled_orbital": {"eV": -0.04, "percent_on_the_guest": 3}, "lowest_empty_orbital": {"eV": 1.24, "percent_on_the_guest": 83}}, "-1": {"nearest_atoms_Å": {"Te": [2.58, 2.59, 2.61, 2.61]}, "guest_off_its_site_Å": 0.08, "largest_move_of_a_host_atom_Å": 0.27, "the_cell's_moment_μB": 2, "moment_on_the_guest_μB": 1.87, "highest_filled_orbital": {"eV": 1.01, "percent_on_the_guest": 84}, "lowest_empty_orbital": {"eV": 2.15, "percent_on_the_guest": 2}}}}, "HSE06": {"moments_and_shares": "Hirshfeld's and Voronoi's, in our DFT code", "nearest_atoms_of_the_replaced_atom_Å": {"Te": [2.81, 2.82, 2.83, 2.83]}, "by_charge": {"0": {"nearest_atoms_Å": {"Te": [2.67, 2.67, 2.67, 2.67]}, "guest_off_its_site_Å": 0.05, "largest_move_of_a_host_atom_Å": 0.18, "the_cell's_moment_μB": 3, "moment_on_the_guest_μB": 2.63, "highest_filled_orbital": {"eV": -0.09, "percent_on_the_guest": 1}, "lowest_empty_orbital": {"eV": 2.24, "percent_on_the_guest": 57}}}}, "DD-RSH-CAM": {"moments_and_shares": "Hirshfeld's and Voronoi's, in our DFT code", "nearest_atoms_of_the_replaced_atom_Å": {"Te": [2.81, 2.82, 2.83, 2.83]}, "by_charge": {"0": {"nearest_atoms_Å": {"Te": [2.72, 2.72, 2.73, 2.73]}, "guest_off_its_site_Å": 0.05, "largest_move_of_a_host_atom_Å": 0.12, "the_cell's_moment_μB": 3, "moment_on_the_guest_μB": 2.86, "highest_filled_orbital": {"eV": -0.11, "percent_on_the_guest": 1}, "lowest_empty_orbital": {"eV": 2.94, "percent_on_the_guest": 2}}}}}, "structure": {"host": {"relaxed_in": "r²SCAN+rVV10", "relaxed_by": "our DFT code", "cell": {"a": 6.517}, "sites": [["Cd", "4a", 0, 0, 0], ["Te", "4c", 0.25, 0.25, 0.25]], "starting_structure": "a measured one from the Crystallography Open Database"}, "defect_in_r²SCAN+rVV10": {"supercell_vectors_Å": [[9.775, 0.0, -9.775], [0.0, 9.775, -9.775], [9.775, 9.775, 0.0]], "the_16_nearest_atoms_from_the_guest_by_charge_Å": {"0": [["Te", -1.53, -1.48, 1.53], ["Te", 1.53, -1.48, -1.53], ["Te", 1.5, 1.55, 1.5], ["Te", -1.5, 1.55, -1.5], ["Cd", -3.23, -3.17, 0.01], ["Cd", 0.02, -3.17, -3.23], ["Cd", 0.0, -3.17, 3.24], ["Cd", 3.24, -3.17, 0.0], ["Cd", -3.22, 0.09, -3.22], ["Cd", 3.23, 0.09, 3.23], ["Cd", 3.24, 0.06, -3.23], ["Cd", -3.22, 0.06, 3.24], ["Cd", -0.01, 3.27, -3.22], ["Cd", -3.22, 3.27, -0.01], ["Cd", 0.03, 3.27, 3.22], ["Cd", 3.23, 3.28, 0.02]], "-1": [["Te", 1.53, 1.42, 1.53], ["Te", -1.54, 1.39, -1.54], ["Te", 1.46, -1.58, -1.48], ["Te", -1.49, -1.57, 1.46], ["Cd", -0.06, 3.12, -3.22], ["Cd", 3.21, 3.13, 0.04], ["Cd", -3.22, 3.12, -0.06], ["Cd", 0.04, 3.13, 3.21], ["Cd", 3.17, -0.13, -3.19], ["Cd", -3.19, -0.13, 3.17], ["Cd", 3.22, -0.04, 3.23], ["Cd", 3.19, -3.27, -0.06], ["Cd", -0.07, -3.27, 3.19], ["Cd", -3.21, -3.27, 0.04], ["Cd", 0.05, -3.28, -3.21], ["Cd", -3.24, -0.04, -3.24]]}}}, "notes": {"on all the methods": ["Charges from +3 to −3 were calculated, in a supercell of 54 atoms whose images lie 13.8 Å apart. There, at one mean-value k-point, away from Γ, VASP relaxed 45 defect structures with PBEsol, and then, with r²SCAN+rVV10, the best at each charge that the defect held. A relaxation stops, often at its first step in the second functional, once it is predicted to gain under 4 meV more in the first or 8 meV in the second (16 after its first step), and that gain is counted. One that runs out of steps may have up to 50 meV left. The size correction (after Kumagai and Oba) uses a static permittivity of 10.4. Of the structures in PBEsol, 8 began from random distortions, at charges of 0 and −1. Where PBEsol left other forms near the best there, the lowest few were relaxed in r²SCAN+rVV10 too. That stage found no clearly lower state that is counted.", "Only the nearest neighbours are listed, so longer bonds may be left out.", "Every value leaves out spin–orbit coupling, which in r²SCAN+rVV10 narrows the host's gap by 0.26 eV (22%).", "The host was relaxed with its symmetry kept. On a coarser k-mesh that both codes took, VASP's gap with the supercell's PAW files differs from our DFT code's in HSE06 by −0.092 eV (−5.8%), and in DD-RSH-CAM by −0.060 eV (−3.1%). The conduction-band bottom is set by our DFT code's gap, so depths below it from VASP's cells would change by as much against VASP's own.", "DD-RSH-CAM's share of exact exchange comes from the electronic permittivity in r²SCAN, and wasn't made self-consistent. Fitted to the screening in the random-phase approximation on r²SCAN's bands, its inverse range is 1.14 Å⁻¹.", "The search can still miss a lower structure. In 91 settled defects of a random sample, twelve further random starting structures at each charge that they held lowered the least energy at some Fermi level by over 0.1 eV in 11, in r²SCAN's first supercell. The median of those falls was 0.4 eV (17% of the gap), and the largest 1.9 eV. Counting unstable charges too, 27 of 424 states fell by over 0.1 eV. This record's values include no such further random structures.", "These energies rest on one k-point, even in the larger supercell. ", "To scale any error here, 0.1 eV is 6.3% of this crystal's gap in HSE06. The tests and other runs of ours that the methods' notes cite mostly used earlier builds of the programs."], "on r²SCAN+rVV10": ["Aligned by the mean electrostatic potential, HSE06's valence-band top lies 0.25 eV below r²SCAN+rVV10's, and its conduction-band bottom 0.15 eV above r²SCAN+rVV10's, whose gap is 1.17 eV with the supercell's settings. Unless it is said below, a deep level stays put while those edges move, so its depth changes by that edge's shift.", "With r²SCAN+rVV10, VASP also relaxed the states that are stable or nearly so in a larger supercell, of 128 atoms whose images lie 18.4 Å apart, and corrected them likewise. That changed their energies by −0.03 eV at 0 and +0.01 eV at −1. Relaxations with four k-points were also run there, but one of them didn't finish, moved the far atoms too or let a carrier into a band, so these energies are the one k-point's. The results include those changes, while the structures are the first cell's. Any other charge takes the change of the nearest one that was repeated. Counting from the valence-band top, the first cell alone gave (0/−1) at 1.43 eV.", "At a charge of 0, with three unpaired electrons and 89% of the atoms' spin on one Co, it has 4 Te at 2.62 Å, where Cd had 4 Te at 2.82 Å. At a charge of −1, with two unpaired electrons and 96% of the atoms' spin on one Co, it has 4 Te at 2.58 to 2.61 Å, where Cd had 4 Te at 2.82 Å.", "Where Co has a partly filled d or f shell, its levels are less sure, since r²SCAN misplaces such a shell.", "With the Fermi level at the valence-band top, the formation energy is 4.87 eV at a charge of −2 and 8.06 eV at −3. By these runs those charges are never stable, and in a larger cell the defect may not keep them.", "No formation energy is given at a charge of +3, where the spin that lay lowest in PBEsol had some of its charge in a band, so that the one that was kept may be an excited state.", "The level (0/−1) lies inside r²SCAN's own conduction band, and would leave the gap if it moved with that edge to HSE06's. The level (0/−1) lies so near the conduction-band bottom that the charge −1 may not be stable.", "The chemical potentials rest on energies at 0 K in r²SCAN+rVV10, by our DFT code, of the elements, the host and any competing phases, each relaxed within its symmetry and searched for lower magnetic states in small cells. Those phases were picked from lists of known and predicted crystals by earlier calculations and learned potentials' estimates, so one may have been missed. Unmeasured cells that seem to be only the host with a little of the guest weren't counted."], "on HSE06": ["Our DFT code then relaxed the perfect cell and six of the defect's structures in HSE06, on the same lattice but without dispersion forces. The perfect cell's atoms hardly moved. The valence-band top is the perfect cell's highest level, moved by HSE06's step from its k-point to the true top, and the gap of 1.6 eV is HSE06's by our DFT code.", "At each structure's end our DFT code searched for a lower electronic state, with the net spin free. The atoms were held in that search, so it can miss a state that is lower only once they have moved. At a charge of +3 it found a state 1.00 eV lower, with a net moment of 2.0 μB, which isn't counted, since a carrier is in a band or a wide orbital there, which gains too much by exchange with itself in so small a cell. At a charge of −3 it found a state 0.75 eV lower, with a net moment of 2.0 μB, which isn't counted, since a carrier is in a band or a wide orbital there, which gains too much by exchange with itself in so small a cell.", "With r²SCAN+rVV10, VASP also relaxed the states that are stable or nearly so in a larger supercell, of 128 atoms whose images lie 18.4 Å apart, and corrected them likewise. That changed their energies by −0.03 eV at 0 and +0.01 eV at −1. Relaxations with four k-points were also run there, but one of them didn't finish, moved the far atoms too or let a carrier into a band, so these energies are the one k-point's. HSE06 wasn't run in that cell, and its energies at those charges are given the same changes. Any other charge takes the change of the nearest one that was repeated.", "The defect is neutral at every Fermi level, with no level found in the gap. No positive state was found to be stable in the gap. No negative state was found to be stable in the gap (though the crossing (0/−1) lies only 0.09 eV inside the conduction band).", "Counting from the valence-band top, the study from r²SCAN+rVV10's energies, in the same gap, has (0/−1) at 1.46 eV.", "At a charge of 0, with three unpaired electrons and 88% of the atoms' spin on one Co, it has 4 Te at 2.67 Å, where Cd had 4 Te at 2.82 Å.", "In HSE06 some of the charge is in a band at a charge of −2, so that state is left out.", "The defect's own relaxation in HSE06 gained 0.04 eV at +3, 0.03 eV at 0, 0.03 eV at −1 and 0.01 eV at −3.", "Where Co has a partly filled d or f shell, its levels are less sure, since its starting structures and spins come from semilocal functionals, and a hybrid too can misplace such a shell."], "on DD-RSH-CAM": ["Our DFT code then relaxed the perfect cell and six of the defect's structures in DD-RSH-CAM, on the same lattice but without dispersion forces. The perfect cell's atoms hardly moved. The valence-band top is the perfect cell's highest level, moved by DD-RSH-CAM's step from its k-point to the true top, and the gap of 2.0 eV is DD-RSH-CAM's by our DFT code. DD-RSH-CAM's share of exact exchange falls from 100% at short range to 13% at long range, which is the inverse of the crystal's electronic permittivity, and is half way between at 0.4 Å.", "At each structure's end our DFT code searched for a lower electronic state, with the net spin free. The atoms were held in that search, so it can miss a state that is lower only once they have moved. For the states that count it found none more than 0.03 eV lower.", "With r²SCAN+rVV10, VASP also relaxed the states that are stable or nearly so in a larger supercell, of 128 atoms whose images lie 18.4 Å apart, and corrected them likewise. That changed their energies by −0.03 eV at 0 and +0.01 eV at −1. Relaxations with four k-points were also run there, but one of them didn't finish, moved the far atoms too or let a carrier into a band, so these energies are the one k-point's. DD-RSH-CAM wasn't run in that cell, and its energies at those charges are given the same changes. Any other charge takes the change of the nearest one that was repeated.", "The defect is neutral at every Fermi level, with no level found in the gap. No positive state was found to be stable in the gap. No negative state was found to be stable in the gap.", "Counting from the valence-band top, the study from r²SCAN+rVV10's energies, in HSE06's gap of 1.6 eV, has (0/−1) at 1.46 eV. That puts (0/−1) 0.11 eV below HSE06's conduction-band bottom.", "At a charge of 0, with three unpaired electrons and 96% of the atoms' spin on one Co, it has 4 Te at 2.73 Å, where Cd had 4 Te at 2.82 Å.", "In DD-RSH-CAM some of the charge is in a band at a charge of +3, −2 and −3, so those are left out.", "The defect's own relaxation in DD-RSH-CAM gained 0.11 eV at 0 and 0.08 eV at −1.", "Where Co has a partly filled d or f shell, its levels are less sure, since its starting structures and spins come from semilocal functionals, and a hybrid too can misplace such a shell."]}, "run_times": ["HSE06 single point, with a search for lower states, in our DFT code (54 atoms): 19 s on one H200.", "HSE06 relaxation, with a search for lower states, in our DFT code (54 atoms): 11 s on one H200.", "HSE06 band edges of the host in our DFT code (2 atoms): 11 s on 16 vCPUs (AMD EPYC).", "HSE06 relaxation, with a search for lower states, in our DFT code, 6 runs (54 atoms): 1,441 to 6,110 s each on 8 vCPUs (AMD EPYC, Intel Xeon).", "DD-RSH-CAM single point, with a search for lower states, in our DFT code (54 atoms): 24 s on one H100.", "DD-RSH-CAM relaxation, with a search for lower states, in our DFT code (54 atoms): 15 s on one H200.", "DD-RSH-CAM band edges of the host in our DFT code (2 atoms): 12 s on 16 vCPUs (AMD EPYC).", "DD-RSH-CAM relaxation, with a search for lower states, in our DFT code, 6 runs (54 atoms): 5,689 to 18,466 s each on 8 vCPUs (Intel Xeon).", "HSE06 single point of a reference in our DFT code, 2 runs (2 atoms): 35 to 239 s each on 8 vCPUs (AMD EPYC).", "r²SCAN+rVV10 single point, with a search for lower states, in our DFT code, 3 runs (54 atoms): 105 to 504 s each on 8 vCPUs (AMD EPYC, Intel Xeon).", "r²SCAN+rVV10 single point of a reference in our DFT code, 2 runs (2 atoms): 4 to 22 s each on 8 vCPUs (AMD EPYC)."]}